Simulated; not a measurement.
{"formula": "CuMg30ZnO32", "space_group": "P4/mmm", "property": "refractive index and optical absorption", "method": {"name": "r²SCAN by independent particles, moved to HSE06's gap, without excitons, local fields, phonons or spin–orbit coupling", "program": "dft", "known_error": "We have no test on magnets, and in our tests on 54 other crystals with direct gaps over 1.2 eV, it missed the refractive index measured below the gap by 3% on average."}, "notes": ["The onsets share the error of HSE06's gap. In our tests on nine magnetic oxides of copper, HSE06's gap was always wider than the measured one, by 1.4 eV on average.", "The remaining notes are on the crystal's structure and ground state.", "r²SCAN can choose the wrong magnetic order, or give one to a crystal that really has none."], "caution": "Some of these results are doubtful; see the notes after them.", "values": {"refractive_index_at_long_wavelengths": 1.65, "electronic_permittivity": 2.73, "refractive_index_at_589_nm": 1.67, "refractive_index_at_589_nm_by_polarisation": {"across c": 1.67, "along c": 1.65}, "birefringence_at_long_wavelengths": 0.015, "birefringence_at_589_nm": 0.018, "abbe_number": 74, "onset_of_direct_absorption_at_1_per_μm_eV": 4.99, "onset_above_band_gap_eV": 1.61, "onset_of_direct_absorption_at_10_per_μm_eV": 8.32, "direct_absorption_at_589_nm_per_μm": 0, "efficiency_of_an_ideal_solar_cell_0.5_μm_thick_by_direct_absorption_percent": 0.1}, "structure": {"cell": {"a": 8.393, "c": 8.46}, "sites": [["Cu", "1a", 0, 0, 0], ["Mg", "1b", 0, 0, 0.5], ["Mg", "1d", 0.5, 0.5, 0.5], ["Mg", "2e", 0, 0.5, 0.5], ["Mg", "2f", 0, 0.5, 0], ["Mg", "4j", 0.2495, 0.2495, 0], ["Mg", "4k", 0.25, 0.25, 0.5], ["Mg", "8s", 0.2479, 0, 0.251], ["Mg", "8t", 0.2497, 0.5, 0.25], ["Zn", "1c", 0.5, 0.5, 0], ["O", "2g", 0, 0, 0.2626], ["O", "2h", 0.5, 0.5, 0.2524], ["O", "4i", 0, 0.5, 0.2485], ["O", "4l", 0.2469, 0, 0], ["O", "4m", 0.2523, 0, 0.5], ["O", "4n", 0.2465, 0.5, 0], ["O", "4o", 0.2501, 0.5, 0.5], ["O", "8r", 0.2501, 0.2501, 0.2492]], "relaxed_in": "r²SCAN", "starting_structure": "a calculated one from the Materials Project"}, "ground_state": {"method": "r²SCAN", "program": "dft", "energy_above_hull_meV_per_atom": 12, "magnetic_order": "ferromagnetic", "kind_of_order_is_decided_in_this_method": false}, "notes_on_the_results": {"notes": ["Every transition is moved up by 2.67 eV, which makes the least direct gap 3.41 eV, as in HSE06. The band gap in HSE06 is 3.38 eV, and without phonons nothing is absorbed between the two. The calculated cell is nearly 32 copies of a smaller one, whose bands it folds together, so the least direct gap here may be an indirect gap of that smaller cell.", "The transition across r²SCAN's least direct gap, at R in this cell's folded zone, is forbidden or nearly so: its Kane energy 2|p|²/m is under 0.01 eV. No transition at that point up to 3.0 eV higher has a mean Kane energy of 1 eV.", "Direct absorption that is under 1 per μm, but can still matter in a thick piece, begins at the least direct gap of 3.41 eV.", "Some polarisation reaches 1 per μm at 4.98 eV, and at 5.67 eV all of them do, a spread of 0.69 eV. By axis, it is first reached at 4.98 eV across c and 5.67 eV along c.", "Up to 10 eV, the mean ε₂, smoothed by 0.1 eV, has a peak of 0.27 at 6.2 eV.", "The shift exceeds the gap that it corrects, so the strength of the absorption near the edge is uncertain. Where that absorption is strong, the index is uncertain too, even at long wavelengths. In a magnet one shift for all transitions is crude, and those within an ion's own shell, which colour many such crystals, are missing.", "The remaining notes are on the crystal's structure and ground state.", "The magnetic order is undecided, since the lowest states are too close to rank with confidence. The spins lie 8.4 Å or more apart and hardly couple, so they would be paramagnetic at all but the lowest temperatures.", "Without a U, the gap in r²SCAN of a compound with moments on an open d shell can be several times too narrow."]}, "run_times": {"this_property": ["HSE06 single point with band energies (64 atoms, 8 k-points, bands at 3 k-points, spin-polarised): 1.7 min on 32 vCPUs (Intel Xeon).", "r²SCAN single point with independent-particle optics (64 atoms, 96 k-points, 48-point k-mesh for the optics, 411 bands, k·p interpolation between the k-points, spin-polarised): 3.7 min on 16 vCPUs (Intel Xeon).", "r²SCAN single point with independent-particle optics (64 atoms, 96 k-points, 1 k-point for the optics, 76 empty bands, spin-polarised): 2.8 min on 16 vCPUs (Intel Xeon).", "Together these used 2.7 vCPU-hours."]}}